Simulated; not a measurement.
{"formula": "VRe2O9", "space_group": "Cmc2_1", "property": "magnetic ground state among collinear orders", "method": {"name": "r²SCAN+U+rVV10 (U = 1 eV on V)", "program": "dft", "known_error": "On oxides and halides with a U in our tests, it told rightly whether a magnet has a net moment or is an antiferromagnet in 158 of 184, missed measured ordered moments by 0.3 μB on average, and gave an order to 10 of 11 that really have none. Its competing phases and elements may have used one too. Put on one zero, their energies agreed within 0.13 meV per atom in nine of ten, but about one magnetic run in fifty ended in another state."}, "notes": ["The moments are spins alone, and a site's is that within a sphere whose radius is about 0.4 of its atom's shortest bond.", "A label such as O1 counts that element's sites, in the structure's order.", "The values with spin–orbit coupling rest on a further run, with no atom moved and the spins started along c. All the others leave it out.", "A U can give moments to a compound with one d electron that really has none, as it does the metal SrVO₃, and VO₂, whose ions really pair."], "caution": "Some of these results are doubtful; see the notes after them.", "structure": {"cell": {"a": 5.675, "b": 14.418, "c": 8.733}, "sites": [["V", "4a", 0, 0.1153, 0], ["Re", "4a", 0, 0.2265, 0.4144], ["Re", "4a", 0, 0.4728, 0.0937], ["O", "4a", 0, 0.0623, 0.8434], ["O", "4a", 0, 0.1312, 0.5286], ["O", "4a", 0, 0.1901, 0.2268], ["O", "4a", 0, 0.3939, 0.2402], ["O", "4a", 0, 0.4158, 0.9227], ["O", "8b", 0.2491, 0.4563, 0.6063], ["O", "8b", 0.2446, 0.2119, 0.9583]], "relaxed_in": "r²SCAN+U+rVV10 (U = 1 eV on V)", "starting_structure": "a measured one from the Crystallography Open Database"}, "values": {"magnetic_order": "antiferromagnetic", "kind_of_order_is_decided_in_this_method": true, "net_moment_μB_per_formula_unit": 0.0, "site_moments_μB": {"V": [0.67, -0.67], "O1": [0.14, -0.14]}, "with_spin_orbit": {"sizes_of_spin_moments_μB": {"V": 0.67}}, "without_it_on_the_same_k_points": {"sizes_of_spin_moments_μB": {"V": 0.67}}, "list_of_orders": [{"order": "the ground state's order (spins opposed in none of the V–V pairs at 5.48 Å, all at 5.68 Å and half at 6.50 Å)", "energy_meV_per_magnetic_atom": -6.1}, {"order": "spins opposed in half of the V–V pairs at 5.48 Å, all at 5.68 Å and half at 6.50 Å", "energy_meV_per_magnetic_atom": -6.1}, {"order": "spins opposed in all of the V–V pairs at 5.48 Å, all at 5.68 Å and half at 6.50 Å", "energy_meV_per_magnetic_atom": -6.1}, {"order": "parallel spins", "energy_meV_per_magnetic_atom": 0}]}, "ground_state": {"method": "r²SCAN+U+rVV10", "program": "dft", "energy_above_hull_meV_per_atom": 0}, "notes_on_the_results": {"notes": ["By their coarse meshes of k-points, the list's energies can be several meV off.", "Spins are parallel out to 5.49 Å, and opposed in all of the V–V pairs at 5.68 Å and in half at 6.50 Å. The spins form (110) layers 1.2 to 4.1 Å apart, two up and two down.", "This is the lowest state found from nine collinear starts. The list's distances and energies, per V, are from rougher runs with fewer k-points, on the structure relaxed from parallel spins. With the two compared states relaxed and with the full k-points, this state lies 6.5 meV per V below parallel spins. The list leaves out further states, from +0.1 up.", "The electrons with a U may settle in several states, and this is the lowest that a search found in this cell."]}}